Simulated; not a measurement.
{"material": "ZnPS₃ on WSi₂N₄", "family": "stacked monolayers of unlike semiconductors", "design": {"first": "WSi2N4", "second": "ZnPS3"}, "what": "The band offsets of one monolayer on another. The barrier for an electron is the second sheet's conduction edge less the first's, and for a hole the first's valence edge less the second's. Where a sheet's two faces are of different elements, the one named last faces the other sheet. A polar sheet's free structure may be given either way up. No sheet's stability was tested. Structures are Cartesian, in Å.", "method": "Each free sheet is relaxed in r²SCAN+rVV10 within its structure type, after a rough relaxation in PBEsol. Its band edges against the vacuum are HSE06's, with r²SCAN's shift by spin–orbit coupling. A slightly strained common cell, relaxed in r²SCAN+rVV10, adds the dipole that joining makes. It stands for a twisted or incommensurate stack, on which the spacing and binding depend. The sheets' mixing of states and screening of each other are left out, as are excitons, and an alloy is one ordered cell. All is in VASP, without spin polarisation.", "check_against_measurements": {"summary": "No barrier for electrons was scored against a measurement in this family. Five between dichalcogenides of Mo, W or Pt were missed by 0.07 eV on average (Baranowski 2017, Li 2021, Catanzaro 2023, Zhao 2024, Zhang 2025). The one that was found for another sheet, from MoS₂ into BN, is converted from two measurements for holes that disagree (Xing 2020, Huberich 2026), and the calculation is 1.3 eV under their mean. The barrier for holes failed its check, mostly through doubtful measurements that it missed by up to 2.8 eV, as from WSe₂ into SnS₂ (Zribi 2019). It was 0.4 to 0.5 eV too small into BN from three dichalcogenides (Ulstrup 2019, Sushko 2020, Magorrian 2022), and 0.4 too large from MoSe₂ into PbI₂ (Xiao 2020). From WS₂ into GaS it is 0.97 eV, against 0.58 for stoichiometric GaS and 0.92 for a sulphur-poor film (Lu 2021). The least change below is a guess from those misses. No binding energy was checked.", "properties": {"barrier for electrons": {"bar": "unchecked", "least_change_taken_as_resolved": "0.6 eV"}}, "failed": {"barrier for holes": "an error in a change of 1.12 eV, against a bar of 0.35 and 1.07 for predicting no change, mostly through three doubtful measurements among nine"}}, "caution": "Some of these results are doubtful; see the notes after them.", "first": {"name": "WSi2N4", "formula": "WSi2N4", "structure_type": "seven planes, like MoSi₂N₄", "edges_against_the_facing_vacuum_eV": {"r2SCAN": {"valence": -5.199, "conduction": -2.913}, "HSE06": {"valence": -5.583, "conduction": -2.824}, "HSE06_with_spin_orbit_shift": {"valence": -5.598, "conduction": -2.868}}, "edges_in_this_cell's_zone": ["Γ", "K"], "gap_eV": 2.73, "least_direct_gap_eV": 2.76, "vacuum_rise_from_far_to_facing_side_eV": 0.0, "before_relaxing": {"symbols": ["N", "Si", "N", "W", "N", "Si", "N"], "cell": [[2.9484, 0.0, 0.0], [-1.4742, 2.553389, 0.0], [0.0, 0.0, 21.318539]], "positions": [[1.4742, 0.85113, 7.0], [0.0, 1.70226, 7.643982], [0.0, 1.70226, 9.463982], [0.0, 0.0, 10.659269], [0.0, 1.70226, 11.854557], [0.0, 1.70226, 13.674557], [1.4742, 0.85113, 14.318539]]}, "relaxed": {"symbols": ["N", "Si", "N", "W", "N", "Si", "N"], "cell": [[2.895136, 0.0, 0.0], [-1.447568, 2.507261, 0.0], [0.0, 0.0, 20.969224]], "positions": [[1.447568, 0.835754, 7.0], [0.0, 1.671507, 7.492922], [0.0, 1.671507, 9.227917], [0.0, -0.0, 10.484612], [0.0, 1.671507, 11.741307], [0.0, 1.671507, 13.476302], [1.447568, 0.835754, 13.969224]]}}, "second": {"name": "ZnPS3", "formula": "ZnPS3", "structure_type": "a honeycomb of cations around pairs of P, like FePS₃", "edges_against_the_facing_vacuum_eV": {"r2SCAN": {"valence": -6.322, "conduction": -3.535}, "HSE06": {"valence": -6.744, "conduction": -3.314}, "HSE06_with_spin_orbit_shift": {"valence": -6.748, "conduction": -3.318}}, "edges_in_this_cell's_zone": ["K", "Γ"], "gap_eV": 3.43, "least_direct_gap_eV": 3.683, "vacuum_rise_from_far_to_facing_side_eV": 0.0, "before_relaxing": {"symbols": ["Zn", "P", "S", "Zn", "P", "S", "S", "S", "S", "S"], "cell": [[6.01046, -0.0, 0.0], [-3.00523, 5.205211, 0.0], [0.0, 0.0, 17.233791]], "positions": [[-0.002636, 3.471663, 8.616895], [-0.002636, 0.001522, 7.511393], [1.977072, 0.001522, 7.0], [3.002595, 1.736592, 8.616895], [3.002595, 5.206733, 9.722397], [3.992448, 3.492256, 10.233791], [0.987218, 1.715998, 10.233791], [1.022887, 5.206733, 10.233791], [2.012741, 3.492256, 7.0], [-0.992489, 1.715998, 7.0]]}, "relaxed": {"symbols": ["Zn", "P", "S", "Zn", "P", "S", "S", "S", "S", "S"], "cell": [[5.941912, 0.0, 0.0], [-2.970956, 5.145847, 0.0], [0.0, 0.0, 17.199653]], "positions": [[-0.002606, 3.432069, 8.599826], [5.939306, 0.001505, 7.505527], [1.957733, 0.001505, 6.999999], [2.96835, 1.716787, 8.599826], [5.939306, 0.001505, 9.694125], [3.948519, 3.449649, 10.199653], [0.977563, 1.699208, 10.199653], [3.978968, 0.001505, 10.199653], [1.988181, 3.449649, 6.999999], [4.959137, 1.699208, 6.999999]]}}, "alignment": "type II, with electrons in ZnPS₃ and holes in WSi₂N₄, 2.35 eV apart", "barriers_from_first_into_second_eV": {"electron": -0.376, "hole": 1.076}, "stack": {"principal_strains": [[-0.007, -0.007], [0.0072, 0.0072]], "spacing_A": 3.342, "rigid_binding_meV_per_A2": 17.3, "rise_of_second_sheet_by_the_dipole_eV": 0.074, "before_relaxing": {"symbols": ["N", "Si", "N", "W", "N", "Si", "N", "N", "Si", "N", "W", "N", "Si", "N", "N", "Si", "N", "W", "N", "Si", "N", "N", "Si", "N", "W", "N", "Si", "N", "N", "Si", "N", "W", "N", "Si", "N", "N", "Si", "N", "W", "N", "Si", "N", "N", "Si", "N", "W", "N", "Si", "N", "N", "Si", "N", "W", "N", "Si", "N", "N", "Si", "N", "W", "N", "Si", "N", "N", "Si", "N", "W", "N", "Si", "N", "N", "Si", "N", "W", "N", "Si", "N", "N", "Si", "N", "W", "N", "Si", "N", "N", "Si", "N", "W", "N", "Si", "N", "Zn", "P", "S", "Zn", "P", "S", "S", "S", "S", "S", "Zn", "P", "S", "Zn", "P", "S", "S", "S", "S", "S", "Zn", "P", "S", "Zn", "P", "S", "S", "S", "S", "S"], "cell": [[10.365387, 0.0, 0.0], [-5.182693, 8.976689, 0.0], [0.0, 0.0, 27.363878]], "positions": [[-2.79068, 6.674973, 7.0], [-1.196006, 7.135317, 7.492922], [-1.196006, 7.135317, 9.227917], [-2.392012, 8.286174, 10.484612], [-1.196006, 7.135317, 11.741307], [-1.196006, 7.135317, 13.476302], [-2.79068, 6.674973, 13.969224], [1e-06, 5.984459, 7.0], [1.594675, 6.444802, 7.492922], [1.594675, 6.444802, 9.227917], [0.398669, 7.59566, 10.484612], [1.594675, 6.444802, 11.741307], [1.594675, 6.444802, 13.476302], [1e-06, 5.984459, 13.969224], [2.790682, 5.293944, 7.0], [4.385356, 5.754288, 7.492922], [4.385356, 5.754288, 9.227917], [3.189351, 6.905145, 10.484612], [4.385356, 5.754288, 11.741307], [4.385356, 5.754288, 13.476302], [2.790682, 5.293944, 13.969224], [5.581363, 4.60343, 7.0], [7.176038, 5.063773, 7.492922], [7.176038, 5.063773, 9.227917], [5.980032, 6.214631, 10.484612], [7.176038, 5.063773, 11.741307], [7.176038, 5.063773, 13.476302], [5.581363, 4.60343, 13.969224], [-1.993343, 3.912915, 7.0], [-0.398669, 4.373259, 7.492922], [-0.398669, 4.373259, 9.227917], [-1.594674, 5.524116, 10.484612], [-0.398669, 4.373259, 11.741307], [-0.398669, 4.373259, 13.476302], [-1.993343, 3.912915, 13.969224], [0.797338, 3.222401, 7.0], [2.392013, 3.682744, 7.492922], [2.392013, 3.682744, 9.227917], [1.196007, 4.833602, 10.484612], [2.392013, 3.682744, 11.741307], [2.392013, 3.682744, 13.476302], [0.797338, 3.222401, 13.969224], [3.588019, 2.531886, 7.0], [5.182694, 2.99223, 7.492922], [5.182694, 2.99223, 9.227917], [3.986688, 4.143087, 10.484612], [5.182694, 2.99223, 11.741307], [5.182694, 2.99223, 13.476302], [3.588019, 2.531886, 13.969224], [6.3787, 1.841372, 7.0], [7.973375, 2.301715, 7.492922], [7.973375, 2.301715, 9.227917], [6.777369, 3.452573, 10.484612], [7.973375, 2.301715, 11.741307], [7.973375, 2.301715, 13.476302], [6.3787, 1.841372, 13.969224], [9.169381, 1.150857, 7.0], [0.398669, 1.611201, 7.492922], [0.398669, 1.611201, 9.227917], [-0.797337, 2.762058, 10.484612], [0.398669, 1.611201, 11.741307], [0.398669, 1.611201, 13.476302], [9.169381, 1.150857, 13.969224], [1.594675, 0.460343, 7.0], [3.18935, 0.920686, 7.492922], [3.18935, 0.920686, 9.227917], [1.993344, 2.071544, 10.484612], [3.18935, 0.920686, 11.741307], [3.18935, 0.920686, 13.476302], [1.594675, 0.460343, 13.969224], [-0.797336, 8.746517, 7.0], [5.980031, 0.230172, 7.492922], [5.980031, 0.230172, 9.227917], [4.784025, 1.381029, 10.484612], [5.980031, 0.230172, 11.741307], [5.980031, 0.230172, 13.476302], [-0.797336, 8.746517, 13.969224], [1.993345, 8.056003, 7.0], [3.588019, 8.516346, 7.492922], [3.588019, 8.516346, 9.227917], [7.574706, 0.690515, 10.484612], [3.588019, 8.516346, 11.741307], [3.588019, 8.516346, 13.476302], [1.993345, 8.056003, 13.969224], [4.784026, 7.365488, 7.0], [-3.986687, 7.825831, 7.492922], [-3.986687, 7.825831, 9.227917], [0.0, 0.0, 10.484612], [-3.986687, 7.825831, 11.741307], [-3.986687, 7.825831, 13.476302], [4.784026, 7.365488, 13.969224], [-1.416048, 9.144064, 18.764051], [0.311516, 6.151834, 19.85835], [3.784349, 4.146793, 20.363878], [2.03908, 3.159605, 18.764051], [0.311516, 6.151834, 17.669752], [0.311516, 2.14175, 17.164224], [3.78435, 2.172417, 17.164224], [2.021374, 5.164647, 17.164224], [2.021374, 1.154563, 20.363878], [0.311515, 4.177459, 20.363878], [-1.416049, 3.159605, 18.764051], [-4.871178, 9.144064, 19.85835], [-1.398344, 7.139022, 20.363878], [-3.143613, 6.151834, 18.764051], [-4.871178, 9.144064, 17.669752], [5.494209, 5.13398, 17.164224], [-1.398344, 5.164646, 17.164224], [-3.161319, 8.156876, 17.164224], [7.204068, 4.146792, 20.363878], [5.494209, 7.169688, 20.363878], [3.766645, 6.151835, 18.764051], [5.494209, 3.159605, 19.85835], [8.967043, 1.154563, 20.363878], [2.039081, 9.144064, 18.764051], [5.494209, 3.159605, 17.669752], [0.311516, 8.12621, 17.164224], [3.78435, 8.156876, 17.164224], [7.204068, 2.172417, 17.164224], [2.021375, 7.139022, 20.363878], [5.494209, 1.185229, 20.363878]]}, "relaxed": {"symbols": ["N", "Si", "N", "W", "N", "Si", "N", "N", "Si", "N", "W", "N", "Si", "N", "N", "Si", "N", "W", "N", "Si", "N", "N", "Si", "N", "W", "N", "Si", "N", "N", "Si", "N", "W", "N", "Si", "N", "N", "Si", "N", "W", "N", "Si", "N", "N", "Si", "N", "W", "N", "Si", "N", "N", "Si", "N", "W", "N", "Si", "N", "N", "Si", "N", "W", "N", "Si", "N", "N", "Si", "N", "W", "N", "Si", "N", "N", "Si", "N", "W", "N", "Si", "N", "N", "Si", "N", "W", "N", "Si", "N", "N", "Si", "N", "W", "N", "Si", "N", "Zn", "P", "S", "Zn", "P", "S", "S", "S", "S", "S", "Zn", "P", "S", "Zn", "P", "S", "S", "S", "S", "S", "Zn", "P", "S", "Zn", "P", "S", "S", "S", "S", "S"], "cell": [[10.365387, 0.0, 0.0], [-5.182693, 8.976689, 0.0], [0.0, 0.0, 27.512739]], "positions": [[-2.790211, 6.675449, 7.000215], [-1.195592, 7.135141, 7.500597], [-1.19555, 7.135195, 9.232389], [-2.391811, 8.286315, 10.493664], [-1.194946, 7.134599, 11.755384], [-1.195926, 7.136019, 13.487382], [-2.790045, 6.673744, 13.985442], [0.000159, 5.984491, 7.000381], [1.594536, 6.444888, 7.500682], [1.594652, 6.444877, 9.232348], [0.398705, 7.595632, 10.493374], [1.593972, 6.444764, 11.754366], [1.596656, 6.444838, 13.485641], [0.001902, 5.98567, 13.989765], [2.790696, 5.294035, 7.0], [4.385684, 5.754682, 7.49945], [4.386003, 5.754787, 9.232079], [3.189783, 6.905299, 10.493774], [4.386689, 5.754649, 11.753488], [4.386815, 5.753289, 13.485095], [2.793586, 5.294339, 13.979844], [5.58169, 4.603232, 7.000109], [7.176449, 5.064204, 7.499425], [7.176597, 5.063679, 9.232126], [5.98069, 6.214836, 10.493361], [7.176881, 5.063514, 11.75384], [7.176359, 5.063382, 13.485659], [5.582071, 4.599465, 13.977922], [-1.993076, 3.913051, 7.00006], [-0.398374, 4.373588, 7.500613], [-0.398556, 4.373592, 9.232453], [-1.594345, 5.524185, 10.493429], [-0.398548, 4.374824, 11.755477], [-0.399156, 4.373757, 13.487743], [-1.993983, 3.912212, 13.985013], [0.797029, 3.222498, 7.000153], [2.391851, 3.682936, 7.499426], [2.39209, 3.683212, 9.232021], [1.195992, 4.833927, 10.493183], [2.391908, 3.683803, 11.752599], [2.392278, 3.683654, 13.483934], [0.798264, 3.225236, 13.983533], [3.588302, 2.532176, 7.000166], [5.182867, 2.99229, 7.500556], [5.182917, 2.992223, 9.232012], [3.986894, 4.143606, 10.492383], [5.182898, 2.992002, 11.750263], [5.181744, 2.991418, 13.478504], [3.587709, 2.533908, 13.975824], [6.378576, 1.841397, 7.000065], [7.973815, 2.301527, 7.499501], [7.973677, 2.301208, 9.23232], [6.777893, 3.452426, 10.492809], [7.973266, 2.30097, 11.755266], [7.972271, 2.301807, 13.487933], [6.37493, 1.841088, 13.981069], [9.169788, 1.150496, 7.000219], [0.398567, 1.61113, 7.500548], [0.398585, 1.61087, 9.232661], [-0.797368, 2.762179, 10.494119], [0.398549, 1.611335, 11.755374], [0.39865, 1.613244, 13.48742], [9.169375, 1.151041, 13.987436], [1.594373, 0.460389, 7.000166], [3.189148, 0.920725, 7.499493], [3.18902, 0.920948, 9.232193], [1.993195, 2.071916, 10.493346], [3.188601, 0.920909, 11.753896], [3.189404, 0.921785, 13.4858], [1.593726, 0.461878, 13.985881], [-0.79713, 8.746408, 7.000113], [5.980422, 0.229868, 7.499468], [5.980047, 0.230118, 9.232241], [4.783876, 1.380762, 10.492748], [5.979631, 0.22964, 11.754414], [5.979545, 0.229434, 13.486748], [-0.799016, 8.747533, 13.983979], [1.993714, 8.055608, 7.000342], [3.588456, 8.516275, 7.500692], [3.588737, 8.516582, 9.23276], [7.5748, 0.690204, 10.493918], [3.588739, 8.516549, 11.75601], [3.588425, 8.516052, 13.488721], [1.993747, 8.055417, 13.98589], [4.78441, 7.365944, 7.000217], [-3.986474, 7.826232, 7.500605], [-3.986833, 7.826431, 9.232598], [0.000169, 0.000164, 10.494607], [-3.986197, 7.826442, 11.755023], [-3.985475, 7.825281, 13.486938], [4.786501, 7.364244, 13.984331], [3.759915, 0.166217, 18.916736], [0.311974, 6.152064, 20.010654], [3.793881, 4.14002, 20.512111], [2.031461, 3.158889, 18.917297], [0.311177, 6.151611, 17.824149], [0.313866, 2.13045, 17.320735], [3.794784, 2.174847, 17.329343], [2.011715, 5.168712, 17.325772], [2.013528, 1.148826, 20.51103], [0.312233, 4.187987, 20.511791], [-1.424243, 3.158839, 18.916016], [0.312073, 0.1669, 20.011022], [-1.388779, 7.133164, 20.512519], [-3.150536, 6.151292, 18.916107], [0.312149, 0.166699, 17.823669], [5.494812, 5.128212, 17.330459], [-1.389791, 5.169657, 17.322154], [-3.168474, 8.159346, 17.323897], [7.196435, 4.141634, 20.512548], [5.494945, 7.180513, 20.512739], [3.759881, 6.150768, 18.916907], [5.495762, 3.159741, 20.011758], [8.977238, 1.148531, 20.512503], [7.215307, 0.165783, 18.915932], [5.496322, 3.159814, 17.824983], [0.313414, 8.11618, 17.323959], [3.789925, 8.164238, 17.324074], [7.202267, 2.179534, 17.327912], [2.01385, 7.133096, 20.511549], [5.495996, 1.195838, 20.511902]]}}, "notes_on_the_results": {"warnings": ["One barrier is too near zero for this method to settle the type of alignment."]}, "run_times": ["r²SCAN+rVV10 relaxation of a free sheet in VASP, on 11×11 k-points (7 atoms): 219 s on 16 vCPUs (AMD EPYC).", "r²SCAN and HSE06 bands of a free sheet in VASP, on 18×18 k-points (7 atoms): 476 s on 16 vCPUs (Intel Xeon).", "r²SCAN bands of a free sheet with spin–orbit coupling in VASP, on 36×36 k-points (7 atoms): 925 s on 16 vCPUs (AMD EPYC).", "r²SCAN+rVV10 relaxation of a free sheet in VASP, on 6×6 k-points (10 atoms): 965 s on 16 vCPUs (AMD EPYC).", "r²SCAN and HSE06 bands of a free sheet in VASP, on 6×6 k-points (10 atoms): 198 s on 60 vCPUs (AMD EPYC).", "r²SCAN bands of a free sheet with spin–orbit coupling in VASP, on 6×6 k-points (10 atoms): 126 s on 60 vCPUs (Intel Xeon).", "r²SCAN+rVV10 search for the stack's spacing in VASP, on 2×2 k-points (121 atoms): 2,307 s on 16 vCPUs (AMD EPYC).", "r²SCAN+rVV10 relaxation of the stack in VASP, on 2×2 k-points (121 atoms): 2,704 s on 16 vCPUs (AMD EPYC).", "r²SCAN+rVV10 energy and dipole of the stack in VASP, on 2×2 k-points (121 atoms): 1,614 s on 16 vCPUs (AMD EPYC).", "r²SCAN+rVV10 energy and dipole of the stack's lower sheet in VASP, on 2×2 k-points (91 atoms): 1,347 s on 16 vCPUs (AMD EPYC).", "r²SCAN+rVV10 energy and dipole of the stack's upper sheet in VASP, on 2×2 k-points (30 atoms): 200 s on 16 vCPUs (AMD EPYC)."]}